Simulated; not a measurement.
{"formula": "BiSbOS2", "space_group": "P4/nmm", "property": "band gap", "method": {"name": "HSE06, without phonons or spin–orbit coupling, but for the values that name the coupling", "program": "dft"}, "notes": ["HSE06's band edges were sought on its k-mesh, at points where the ground state's bands lie at or near their edges, and where its own levels pointed to a narrower gap. So a place that symmetry doesn't fix is usually taken from those bands, and is only rough.", "The change that spin–orbit coupling makes to the gap is from HSE06 made self-consistent with it.", "In our tests on 16 gaps under 4 eV, HSE06 with the coupling was 0.2 eV narrower than measured on average, and it can be 1 eV narrower in an ionic crystal.", "Coordinates of k are in the reciprocal axes of the conventional cell.", "The remaining notes are on the crystal's structure and ground state.", "The ground state's two gaps alone don't show whether spin–orbit coupling has inverted the bands."], "caution": "Some of these results are doubtful; see the notes after them.", "structure": {"origin_choice": 2, "cell": {"a": 3.894, "c": 13.697}, "sites": [["Bi", "2c", 0.25, 0.25, 0.0927], ["Sb", "2c", 0.25, 0.25, 0.6332], ["O", "2a", 0.75, 0.25, 0], ["S", "2c", 0.25, 0.25, 0.3842], ["S", "2c", 0.25, 0.25, 0.8083]], "relaxed_in": "r²SCAN+rVV10", "starting_structure": "a calculated one from the Alexandria database"}, "values": {"band_gap_eV": 0.48, "gap_type": "direct", "valence_top_at": "near k = (0.48, 0, 0.25)", "conduction_bottom_at": "near k = (0.48, 0, 0.25)", "least_direct_gap_eV": 0.48, "band_gap_with_spin_orbit_eV": 0.35, "least_direct_gap_with_spin_orbit_eV": 0.35}, "ground_state": {"method": "r²SCAN+rVV10", "program": "dft", "energy_above_hull_meV_per_atom": 29, "band_gap_eV": 0.31, "band_gap_with_spin_orbit_eV": 0.18, "magnetic_order": "none"}, "notes_on_the_results": {"notes": ["In so narrow a gap the coupling may have inverted the bands, which this calculation doesn't check."], "on_the_method": {"known_error": "In our tests on 27 semiconductors to which it gave under 1 eV, HSE06 missed the measured gap by 0.2 eV on average."}}, "run_times": {"this_property": ["HSE06 single point with band energies, 2 runs (10 atoms, bands at 4 k-points): 13 s (50 k-points) and 26 s (98 k-points) on 16 vCPUs (AMD EPYC).", "HSE06+SOC single point with band energies, 4 runs (10 atoms, 50 k-points): from 2.3 min (bands at 3 k-points) to 2.8 min (bands at 8 k-points) on 16 vCPUs (AMD EPYC), summing to 10 min.", "Together these used 2.9 vCPU-hours."]}}